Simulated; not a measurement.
{"formula": "ZrS2", "space_group": "R-3m", "property": "Seebeck coefficient against doping and temperature", "of": {"carriers": "electrons"}, "method": {"name": "Boltzmann equation at a constant relaxation time, on r²SCAN's bands with spin–orbit coupling and without rVV10", "program": "The DFT code and BoltzTraP2 26.3.1", "known_error": "In our only tests with gaps over 1 eV in r²SCAN, on three oxides and TiCoSb, whose gaps reach 2.2 eV, it fell short of all 14 measured coefficients, typically by a third."}, "notes": ["BoltzTraP2 interpolated the bands from 395 k-points that symmetry leaves distinct, and misses further points near the edges by about 1 meV.", "Each mass is that of one parabolic band with as many electrons and the same conductivity or Seebeck coefficient. Those are of the electrons alone, and count the undoped crystal's own among them.", "The values without an axis are for grains of all orientations side by side.", "While one sign of carrier conducts, the coefficient depends on how the relaxation time changes with energy, and not on its length. The second set of values has scattering in proportion to the density of states, which in doped crystals missed measurements by more, nearly always falling short, and sometimes had the wrong sign.", "Doping only moves the Fermi level in the static crystal's bands, which is crude at 10²¹ per cm³. Phonon drag and polarons are left out, and whether the crystal can be so doped or so heated isn't calculated."], "caution": "Some of these results are doubtful; see the notes after them.", "structure": {"cell": {"a": 3.679, "c": 17.975}, "sites": [["Zr", "3a", 0, 0, 0], ["S", "6c", 0, 0, 0.2532]], "relaxed_in": "r²SCAN+rVV10", "starting_structure": "a calculated one from the Alexandria database"}, "values": {"net_doping_per_cm3": [1e+18, 1e+19, 1e+20, 1e+21], "seebeck_coefficient_microvolt_per_K": {"300 K": [-543, -346, -163, -48], "600 K": [-637, -440, -247, -93], "900 K": [-616, -496, -302, -132]}, "seebeck_coefficient_with_scattering_by_density_of_states_microvolt_per_K": {"300 K": [-488, -293, -120, -23], "600 K": [-581, -383, -194, -50], "900 K": [-580, -435, -242, -76]}, "seebeck_coefficient_by_axis_microvolt_per_K": {"a": {"300 K": [-544, -347, -164, -49], "600 K": [-639, -441, -249, -96], "900 K": [-649, -500, -306, -137]}, "c": {"300 K": [-540, -344, -160, -43], "600 K": [-631, -433, -240, -81], "900 K": [-501, -481, -288, -111]}}, "conductivity_over_relaxation_time_1e18_per_ohm_m_s": {"300 K": [0.052, 0.52, 5.1, 44], "600 K": [0.049, 0.49, 4.8, 43], "900 K": [0.052, 0.46, 4.5, 41]}, "conductivity_over_relaxation_time_by_axis_1e18_per_ohm_m_s": {"a": {"300 K": [0.061, 0.61, 6.0, 53], "600 K": [0.058, 0.58, 5.7, 52], "900 K": [0.06, 0.55, 5.4, 50]}, "c": {"300 K": [0.035, 0.35, 3.4, 27], "600 K": [0.032, 0.32, 3.1, 26], "900 K": [0.035, 0.29, 2.8, 24]}}, "undoped_seebeck_coefficient_microvolt_per_K": {"600 K": -258, "900 K": -172}, "undoped_seebeck_coefficient_with_scattering_by_density_of_states_microvolt_per_K": {"600 K": -469, "900 K": -279}, "undoped_seebeck_coefficient_by_axis_microvolt_per_K": {"a": {"600 K": -606, "900 K": -365}, "c": {"600 K": 316, "900 K": 201}}, "undoped_conductivity_over_relaxation_time_1e18_per_ohm_m_s": {"600 K": 0.00037, "900 K": 0.022}, "undoped_conductivity_over_relaxation_time_by_axis_1e18_per_ohm_m_s": {"a": {"600 K": 0.00034, "900 K": 0.022}, "c": {"600 K": 0.00041, "900 K": 0.023}}, "undoped_carriers_of_each_sign_per_cm3": {"600 K": 4700000000000000.0, "900 K": 2.9e+17}, "fermi_level_above_the_conduction_band_bottom_eV": {"300 K": [-0.1, -0.04, 0.04, 0.22], "600 K": [-0.25, -0.13, 0.0, 0.21], "900 K": [-0.43, -0.25, -0.07, 0.19]}, "conductivity_mass_in_electron_masses": {"300 K": [0.54, 0.54, 0.55, 0.63], "600 K": [0.57, 0.57, 0.58, 0.65], "900 K": [0.61, 0.61, 0.62, 0.68]}, "seebeck_mass_in_electron_masses": {"300 K": [1.5, 1.5, 1.5, 1.6], "600 K": [1.5, 1.5, 1.5, 1.6], "900 K": [1.6, 1.6, 1.6, 1.7]}, "highest_power_factor_over_relaxation_time_1e10_W_per_m_K2_s": {"300 K": 14, "600 K": 39, "900 K": 72}, "doping_at_that_power_factor_per_cm3": {"300 K": 2e+20, "600 K": 5e+20, "900 K": 1e+21}, "seebeck_coefficient_at_that_power_factor_microvolt_per_K": {"300 K": -132, "600 K": -133, "900 K": -132}, "gap_of_these_bands_eV": 1.11}, "ground_state": {"method": "r²SCAN+rVV10", "program": "dft", "energy_above_hull_meV_per_atom": 8, "magnetic_order": "none"}, "notes_on_the_results": {"notes": ["The undoped crystal's own electrons and holes change the coefficient by 10 μV/K or more up to 10¹⁸ per cm³ at 900 K, and the second set's often at heavier doping and lower temperature too. Those values hang on the gap, and on giving electrons and holes the same relaxation time. r²SCAN usually makes a gap too narrow. HSE06 gives these bands a gap of 1.58 eV.", "The bands have a gap of 1.11 eV, against a gap of 1.11 eV without spin–orbit coupling.", "Within 0.3 eV of their bottom, the conduction bands have minima at the zone-boundary point k = (0, 0.5, 1) (3 valleys). Here k is in the reciprocal axes of the conventional cell. Valleys with a barrier of under 15 meV between them count as one.", "The undoped values hang on the gap, and the coefficient above all on the assumption that electrons and holes have the same relaxation time. At 600 K they hold only for a perfect crystal, since a real one's defects can outnumber so few carriers. At 600 K the coefficient can be tens of μV/K off, since the sums count no state over 18 kT from the Fermi level. At 300 K the gap is too wide for the sums to give them.", "The highest power factor is sought among the dopings of 10¹⁷ to 10²¹ per cm³ that give the coefficient the carriers' own sign, and leave the Fermi level within 0.5 eV of the gap. At 900 K it is still rising at one of those limits.", "The remaining notes are on the crystal's structure and ground state.", "The crystal lies 8 meV per atom above another structure of this formula, in space group P-3m1.", "At its size, the gap in r²SCAN+rVV10 is typically 20 to 40% too narrow, by our tests, and can be under half the real one."]}, "run_times": {"this_property": ["r²SCAN single point, 2 runs (3 atoms): 6 s (108 k-points) and 6 s (500 k-points) on 4 vCPUs (AMD EPYC).", "r²SCAN single point with band energies, 2 runs (3 atoms, 108 k-points): 4 s (bands at 16 k-points) and 8 s (bands at 99 k-points) on 4 vCPUs (AMD EPYC).", "r²SCAN+SOC single point with band energies (3 atoms, 108 k-points, bands at 58 k-points): 18 s on 4 vCPUs (Intel Xeon).", "r²SCAN+SOC single point with band energies, 2 runs (3 atoms, 108 k-points): 7 s (bands at 183 k-points) and 8 s (bands at 194 k-points) on 16 vCPUs (Intel Xeon).", "BoltzTraP2, band interpolation and Boltzmann transport (3 atoms, 5 bands, 395 irreducible k-points): 6 s on 4 vCPUs (AMD EPYC).", "BoltzTraP2, band interpolation and search for valleys (3 atoms, 5 bands, 395 irreducible k-points): 4 s on 4 vCPUs (AMD EPYC).", "Together these used 7.5 vCPU-minutes."]}}